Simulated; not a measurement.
{"formula": "Sc2SnSe4", "space_group": "Fd-3m", "property": "effective masses", "method": {"name": "r²SCAN+rVV10 without spin–orbit coupling or phonons, as the bare bands' conductivity masses, averaged over each edge's carriers at 300 K", "program": "The DFT code and BoltzTraP2 26.3.1", "known_error": "In our tests against HSE06 with spin–orbit coupling, r²SCAN's mean masses were 8% off for the electrons of 12 semiconductors and 13% off for the holes of nine, which were mostly too light."}, "notes": ["The distance to the next band is the least at one k-point, among the states within 0.1 eV of the edge.", "Spin–orbit coupling on its heavy atoms can change the masses markedly.", "Spin–orbit coupling splits a degenerate valence top, and in our tests on nine cubic crystals made the holes' density-of-states mass 1.8 times lighter."], "caution": "The crystal's structure or ground state is in some doubt; see the notes after the results.", "structure": {"origin_choice": 2, "cell": {"a": 11.507}, "sites": [["Sc", "16c", 0, 0, 0], ["Sn", "8b", 0.375, 0.375, 0.375], ["Se", "32e", 0.2356, 0.2356, 0.2356]], "relaxed_in": "r²SCAN+rVV10", "starting_structure": "a calculated one from the Open Quantum Materials Database"}, "values": {"electron_mass_mₑ": 0.74, "electron_density_of_states_mass_mₑ": 1.1, "effective_density_of_conduction_states_at_300_K_per_cm3": 3.1e+19, "conduction_bottom_at": "Γ", "distance_to_the_next_conduction_band_eV": 0.0, "hole_mass_mₑ": 0.58, "hole_density_of_states_mass_mₑ": 3.5, "effective_density_of_valence_states_at_300_K_per_cm3": 1.7e+20, "valence_top_at": "W", "distance_to_the_next_valence_band_eV": 0.0}, "ground_state": {"method": "r²SCAN+rVV10", "program": "dft", "energy_above_hull_meV_per_atom": 103, "magnetic_order": "none"}, "notes_on_the_results": {"notes": ["Two bands meet at the conduction bottom, to within 5 meV.", "Two bands meet at the valence top, to within 5 meV.", "The remaining notes are on the crystal's structure and ground state.", "Another structure of this formula, one built by analogy in space group Pnma, lies 71 meV per atom below the crystal.", "At its size, the gap in r²SCAN+rVV10 is typically 20 to 40% too narrow, by our tests, and can be under half the real one."]}, "run_times": {"this_property": ["r²SCAN+rVV10 single point with band energies (14 atoms, 4×4×4 k-mesh, bands at 10 k-points): 15 s on 4 vCPUs (Intel Xeon).", "r²SCAN+rVV10 single point with band energies, 5 runs (14 atoms, 4×4×4 k-mesh): from 11 s (bands at 149 k-points) to 47 s (bands at 320 k-points) on 16 vCPUs, summing to 1.7 min.", "BoltzTraP2, band interpolation and Boltzmann transport (14 atoms, 7 bands, 448 irreducible k-points): 7 s on 4 vCPUs (Intel Xeon).", "Together these used 28 vCPU-minutes."]}}